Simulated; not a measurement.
{"formula": "Fe2GaAl", "space_group": "I4/mmm", "property": "electric field gradients and quadrupole couplings", "method": {"name": "r²SCAN", "program": "dft", "known_error": "In our tests on 74 crystals, none a known magnet or with a U, 83 quadrupole couplings lay typically 10% from the measured ones, but small ones can be far off, and in four salts with nearly degenerate d orbitals Fe's Mössbauer splittings were mostly 1.6 to 3 times too large."}, "notes": ["The gradients are for atoms at rest. Vzz is the tensor's principal value of largest size. A coupling is the size of eQVzz/h, for the isotope's tabulated quadrupole moment Q (Stone, IAEA, INDC(NDS)-0833, 2021).", "The gradients are those of the magnetic state, whose order, uneven filling of the orbitals or slight distortion can give a site a gradient or an asymmetry that the structure's symmetry forbids. Where it makes a site's atoms differ, the largest is given. An NQR line leaves out the hyperfine field of that order, which would split it.", "The remaining notes are on the crystal's structure and ground state.", "r²SCAN puts the magnetic metals Cr, Fe and Co too low in energy beside many of their compounds, so one that has been made can seem unstable, most of all where that element is among its competing phases.", "r²SCAN can give a metal moments that are too large, or that the real one lacks, and can choose the wrong order."], "caution": "Some of these results are doubtful; see the notes after them.", "values": {"sites": {"Fe": {"Vzz_1e21_V_per_m2": -3.16, "asymmetry": 0.0}, "Ga": {"Vzz_1e21_V_per_m2": 0.36, "asymmetry": 0.0, "isotope": "69Ga", "quadrupole_coupling_size_MHz": 1.49, "highest_NQR_line_MHz": 0.747}, "Al": {"Vzz_1e21_V_per_m2": 0.75, "asymmetry": 0.0, "Vzz_axis": "along c (towards a neighbouring Ga)", "isotope": "27Al", "quadrupole_coupling_size_MHz": 2.67, "highest_NQR_line_MHz": 0.8}}}, "structure": {"cell": {"a": 4.397, "c": 5.322}, "sites": [["Fe", "4d", 0, 0.5, 0.25], ["Ga", "2a", 0, 0, 0], ["Al", "2b", 0, 0, 0.5]], "relaxed_in": "r²SCAN", "starting_structure": "a calculated one from the Alexandria database"}, "ground_state": {"method": "r²SCAN", "program": "dft", "energy_above_hull_meV_per_atom": 80, "magnetic_order": "antiferromagnetic"}, "notes_on_the_results": {"notes": ["By Löwdin's projections, Al's p orbital along the axis of Vzz holds 0.77 electrons, and the two across it 0.85 each on average. These counts move charge from anions to cations, so they compare only between sites with like neighbours, and to about 0.03 electron. In our tests an imbalance of under 0.2 electron followed the gradient poorly.", "At Fe and Ga, a coarser mesh of k-points may change the gradient by up to a quarter, or by 0.04 × 10²¹ V/m² where it is small.", "The remaining notes are on the crystal's structure and ground state.", "The crystal's relaxation began in space group Fm-3m with 4 atoms in the primitive cell, and didn't keep that symmetry.", "Another structure of this formula, one built by analogy with a form of Co₂GaAl, in space group P4/mmm, lies 6 meV per atom below the crystal."]}, "run_times": {"this_property": ["r²SCAN single point with electric field gradients, 2 runs (8 atoms, spin-polarised): 15 s (1,792 k-points) and 32 s (3,718 k-points) on 16 vCPUs (AMD EPYC).", "r²SCAN single point (8 atoms, 864 k-points, spin-polarised): 29 s on 4 vCPUs (AMD EPYC).", "Together these used 14 vCPU-minutes."]}}